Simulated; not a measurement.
{"formula": "Sr5Si2As6", "space_group": "Pbam", "property": "orbital make-up of the electronic states", "method": {"name": "r²SCAN+rVV10, with Löwdin's projections of the states", "program": "our DFT code", "known_error": "In our tests on 61 crystals, our DFT code and VASP agreed within 0.05 eV on a centre and 1 point on a share nine times in ten, but another choice of orbitals often changes a share by 10 to 60% of itself, and typically moves a centre by 0.1 eV, or by 0.3 for an early metal's d and 0.7 for a metal's p."}, "notes": ["Our DFT code projects the states on free atoms' orbitals, made orthogonal by Löwdin's method, and our own script averages over energy, so counts and shares are approximate.", "A shell's centre is the mean energy of the middle 80% of its filled states, over all its element's atoms, and its marks are the means around their 10% and 90% points. Its count includes its share of the bonds, so a formally empty shell has one too.", "Energies are from the Fermi level, and states are counted down to −17 eV. A shell may have gaps between its marks, so its centre is a mean and needn't be a level. Weight in a distant band can pull a mark far out, and the centre too.", "Densities of states are of both spins, and are converged to about 5%, except beside narrow peaks and in dips. Those at the Fermi level are averaged over about 0.1 eV, so beside a steep edge they take in its tail.", "The rest of the states lies in shells that aren't named, such as most elements' outer s, or in no orbital, as between the atoms. Most metals' empty p shells aren't projected on, so their neighbours' counts and shares take in part of that weight.", "The empty d shell of Sr is projected on for the shares, and not for the counts.", "The d shell of Sr is wide enough to take in part of the neighbours' states, so its weight at the Fermi level can be too high."], "caution": "The crystal's structure or ground state is in some doubt; see the notes after the results.", "values": {"filled_shells": {"Si 3p": {"electrons_per_atom": 2.5, "centre_eV": null, "lower_mark_eV": null, "upper_mark_eV": -2.5}, "As 4s": {"electrons_per_atom": 1.7, "centre_eV": -10.25, "lower_mark_eV": -11.8, "upper_mark_eV": -5.9}, "As 4p": {"electrons_per_atom": 4.4, "centre_eV": -2.1, "lower_mark_eV": -4.6, "upper_mark_eV": -0.7}}, "states_at_the_fermi_level_per_eV_per_atom": 0.018, "mean_states_per_eV_per_atom_in_ranges_from_the_fermi_level": {"−1.5 to 0 eV": 0.56, "−0.3 to 0 eV": 0.13, "0 to 0.3 eV": 0.009, "0 to 1.5 eV": 0.13}, "shares_at_the_fermi_level_percent": {"As 4p": 84, "Sr 4d": 11, "Si 3p": 1, "As 4s": 1, "the rest": 3}, "states_at_the_fermi_level_per_eV_per_atom_of_its_element": {"Sr 4d": 0.005, "Si 3p": 0.001, "As 4s": 0.0, "As 4p": 0.034}}, "structure": {"cell": {"a": 11.77, "b": 14.478, "c": 4.085}, "sites": [["Sr", "2a", 0, 0, 0], ["Sr", "4g", 0.0724, 0.2459, 0], ["Sr", "4g", 0.1605, 0.5023, 0], ["Si", "4h", 0.1767, 0.7099, 0.5], ["As", "4g", 0.1812, 0.8154, 0], ["As", "4h", 0.0161, 0.615, 0.5], ["As", "4h", 0.1666, 0.0998, 0.5]], "relaxed_in": "r²SCAN+rVV10", "starting_structure": "a calculated one from the Alexandria database"}, "ground_state": {"method": "r²SCAN+rVV10", "program": "our DFT code", "energy_above_hull_meV_per_atom": 70, "magnetic_order": "none"}, "notes_on_the_results": {"notes": ["Part of Si 3p lies far down, among the s bands, which pull its lower mark down to −10.5 eV, and can pull its centre too, which comes out at −4.76 eV, so neither is given as a value.", "Within 1.5 eV of the Fermi level the density of states, per eV and atom and averaged over about 0.1 eV, is highest (0.99) at the lower end of that range. Within 1.5 eV of the Fermi level it is lowest (0.008) at +0.15 eV.", "The remaining notes are on the crystal's structure and ground state.", "Another structure of this formula, one built by analogy with a form of Sr₅Sn₂As₆, in space group Pbam too but with its atoms arranged differently, lies 22 meV per atom below the crystal.", "The ground state's bands, in r²SCAN+rVV10, touch or overlap only slightly, and that functional can close a real gap."]}, "run_times": {"this_property": ["Our DFT code, r²SCAN+rVV10 single point with density of states, 2 runs (26 atoms, 81 k-points, 480-point k-mesh for the density of states): 2.8 to 3.8 min each on 16 vCPUs (Intel Xeon).", "Of these, the runs added for the analysis of the shells (methods run: r²SCAN+rVV10) used 60 vCPU-minutes.", "Of these, the runs added for the analysis of the Fermi level (methods run: r²SCAN+rVV10) used 44 vCPU-minutes.", "A calculation may also rest on runs that weren't added for it."]}}